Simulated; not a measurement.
{"formula": "MgAl2TeS6", "space_group": "C2/c", "property": "band gap", "method": {"name": "HSE06, without phonons or spin–orbit coupling, but for the values that name the coupling", "program": "dft", "known_error": "In our tests on 150 semiconductors to which it gave 1 to 4 eV, HSE06 missed the measured gap by 0.3 eV on average, and was up to about 1 eV too narrow in ionic ones."}, "notes": ["HSE06's band edges were sought on its k-mesh, at points where the ground state's bands lie at or near their edges, and where its own levels pointed to a narrower gap. So a place that symmetry doesn't fix is usually taken from those bands, and is only rough.", "The change that spin–orbit coupling makes to the gap is from HSE06 made self-consistent with it.", "In our tests on 16 gaps under 4 eV, HSE06 with the coupling was 0.2 eV narrower than measured on average, and it can be 1 eV narrower in an ionic crystal.", "Coordinates of k are in the reciprocal axes of the conventional cell."], "structure": {"cell": {"a": 12.347, "b": 10.736, "c": 6.716, "beta": 103.91}, "sites": [["Mg", "4e", 0, 0.097, 0.25], ["Al", "8f", 0.1971, 0.4074, 0.248], ["Te", "4e", 0, 0.7339, 0.25], ["S", "8f", 0.1082, 0.0951, 0.6358], ["S", "8f", 0.1354, 0.2234, 0.112], ["S", "8f", 0.1393, 0.4331, 0.5367]], "relaxed_in": "r²SCAN", "starting_structure": "a calculated one from the Alexandria database"}, "values": {"band_gap_eV": 2.35, "gap_type": "indirect", "valence_top_at": "near k = (1.01, 0, −0.35)", "conduction_bottom_at": "near k = (0.49, 0.03, 0.41)", "least_direct_gap_eV": 2.46, "least_direct_gap_at": "near k = (0.7, 0, −0.52)", "band_gap_with_spin_orbit_eV": 2.29, "least_direct_gap_with_spin_orbit_eV": 2.4}, "ground_state": {"method": "r²SCAN", "program": "dft", "energy_above_hull_meV_per_atom": 74, "band_gap_eV": 1.79, "band_gap_with_spin_orbit_eV": 1.74, "magnetic_order": "none"}, "notes_on_the_results": {"notes": ["At their nearest, the two edges' k-points lie 0.26 Å⁻¹ apart."]}, "run_times": {"this_property": ["HSE06 single point with band energies, 2 runs (20 atoms): 18 s (12 k-points, bands at 3 k-points) and 37 s (30 k-points, bands at 11 k-points) on 16 vCPUs (AMD EPYC).", "HSE06+SOC single point with band energies (20 atoms, 12 k-points, bands at 3 k-points): 71 s on 32 vCPUs (AMD EPYC).", "Together these used 53 vCPU-minutes."]}}